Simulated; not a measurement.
{"formula": "ZnScInS4", "space_group": "Imma", "property": "relaxed structure and formation energy", "method": {"name": "r²SCAN", "program": "dft", "known_error": "On compounds other than oxides and halides in our tests, it missed measured formation enthalpies by 0.06 eV per atom and volumes by 1.6% on average. Its competing phases and elements may have used any of our builds. Put on one zero, their energies agreed within 0.13 meV per atom in nine of ten, but about one magnetic run in fifty ended in another state."}, "notes": ["A learned potential took the relaxation's first steps, and DFT finished it. No distortion of lower symmetry was looked for, except any that an order of spins or orbitals brings, so the crystal may be unstable against one.", "The hull is built from a list of measured and predicted phases of these elements, in the same method. Most of those were relaxed by a learned potential and then loosely by DFT, which in a few left the potential's cell as it was.", "In our tests the cohesive energies of 22 transition metals missed by 0.4 eV per atom on average, and a compound carries its elements' errors in proportion.", "A label such as S1 counts that element's sites, in the structure's order.", "Our list of phases has no other structure of this formula, so none was compared.", "The gap in r²SCAN is typically 20 to 30% too narrow, by our tests."], "structure": {"cell": {"a": 7.419, "b": 7.496, "c": 10.636}, "sites": [["Zn", "4e", 0, 0.25, 0.6273], ["Sc", "4c", 0.25, 0.25, 0.25], ["In", "4a", 0, 0, 0], ["S", "8h", 0, 0.0109, 0.2492], ["S", "8i", 0.2438, 0.25, 0.0062]], "relaxed_in": "r²SCAN", "before_relaxation": {"source": "a calculated one from the Alexandria database", "space_group": "Imma", "cell": {"a": 7.448, "b": 7.554, "c": 10.731}, "sites": [["Zn", "4e", 0, 0.25, 0.6275], ["Sc", "4c", 0.25, 0.25, 0.25], ["In", "4a", 0, 0, 0], ["S", "8h", 0, 0.0119, 0.2495], ["S", "8i", 0.244, 0.25, 0.0075]]}}, "values": {"formation_energy_eV_per_atom": -1.319, "energy_above_hull_meV_per_atom": 20, "cohesive_energy_eV_per_atom": 4.14, "band_gap_eV": 1.67, "gap_is_direct": true, "least_direct_gap_eV": 1.67, "density_g_per_cm3": 3.97, "volume_Å3_per_atom": 21.13, "magnetic_order": "none", "dimensions_of_bonding": 3, "is_polar": false, "nearest_neighbours_Å": {"Zn–S": 2.36, "Sc–S": 2.58, "In–S": 2.61}, "neighbours": {"Zn": "4 S (2 at 2.36 and 2 at 2.37 Å) [ZnS₄ tetrahedron]", "Sc": "6 S (4 at 2.58 and 2 at 2.59 Å) [ScS₆ octahedron]", "In": "6 S (4 at 2.61 and 2 at 2.65 Å) [InS₆ octahedron]", "S1": "1 Zn at 2.36 Å, 2 Sc at 2.58 Å and 1 In at 2.65 Å", "S2": "1 Zn at 2.37 Å, 1 Sc at 2.59 Å and 2 In at 2.61 Å"}, "shortest_distances_of_other_pairs_Å": {"Sc–Sc": 3.71, "Sc–In": 3.74, "In–In": 3.75}, "lowest_mixture_of_other_formulas": [{"formula": "In2S3", "space_group": "I4_1/amd", "share_of_atoms": 0.357, "formation_energy_eV_per_atom": -0.767, "structure_is_from": "the Materials Project"}, {"formula": "Sc2S3", "space_group": "Fddd", "share_of_atoms": 0.357, "formation_energy_eV_per_atom": -2.197, "structure_is_from": "the Materials Project"}, {"formula": "ZnS", "space_group": "F-43m", "share_of_atoms": 0.286, "formation_energy_eV_per_atom": -0.982, "structure_is_from": "the Materials Project"}], "energy_above_that_mixture_meV_per_atom": 20}, "notes_on_the_results": {"notes": ["Through its 4 S, Zn shares corners with 6 Sc and 6 In. Through its 6 S, Sc shares edges with 2 Sc and 4 In, and corners with 6 Zn. Through its 6 S, In shares edges with 4 Sc and 2 In, and corners with 6 Zn.", "The formation energy is relative to hcp Zn, hcp Sc (ferromagnetic in r²SCAN, unlike the real metal; the moments lower that metal by about 40 meV per Sc atom), tetragonal In and orthorhombic S₈.", "No moments survive from a start with parallel spins.", "The band gap is direct, at Γ."]}, "run_times": {"relaxation_and_ground_state": ["The learned potential PET-MAD, first guess at the structure, which DFT may not use (14 atoms): 10 s on 4 vCPUs (AMD EPYC).", "r²SCAN single point, 2 runs (14 atoms): 13 s (3×3×3 k-mesh, spin-polarised) and 15 s (5×5×5 k-mesh) on 4 vCPUs (AMD EPYC).", "r²SCAN relaxation (14 atoms, 3×3×3 k-mesh, 5 steps): 15 s on 4 vCPUs (AMD EPYC).", "r²SCAN single point with band energies (14 atoms, 3×3×3 k-mesh, bands at 54 k-points): 9 s on 16 vCPUs (AMD EPYC).", "r²SCAN single point with band energies (14 atoms, 3×3×3 k-mesh, bands at 4 k-points): 9 s on 4 vCPUs (AMD EPYC).", "Together these used 6.5 vCPU-minutes."]}}